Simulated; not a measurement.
{"formula": "NaAmO2", "space_group": "I4_1/amd", "property": "relaxed structure and formation energy", "method": {"name": "r²SCAN", "program": "dft", "known_error": "On compounds of Pa to Cm in our tests, with or without rVV10, it missed over 50 measured formation enthalpies by 0.07 to 0.08 eV per atom and 147 volumes by 2.2% on average."}, "notes": ["DFT took every step of the relaxation. No distortion of lower symmetry was looked for, except any that an order of spins or orbitals brings, so the crystal may be unstable against one.", "The values with spin–orbit coupling rest on a further run, with no atom moved and the spins started along c. All the others leave it out. With Pa to Cm we haven't tested the coupling's effect on the formation energy against measurement, and it can differ much between functionals and between programs.", "The hull is built from a list of measured and predicted phases of these elements, in the same method. Most of those were relaxed by a learned potential and then loosely by DFT, which in a few left the potential's cell as it was.", "In our tests the cohesive energies of Th to Cm missed by up to 1 eV per atom.", "The density takes Am's mass number as 243.", "The states at the Fermi level are averaged over about 0.1 eV.", "The formation energy is relative to bcc Na, distorted double hcp Am (antiferromagnetic in r²SCAN, unlike the real metal) and O₂ molecules.", "Nearly all the compounds of Am from which the hull is built are copies of like elements' compounds, so a missing competing phase is likelier than usual.", "A partly filled 5f shell has several states in r²SCAN, and a calculation can end in one that is up to 0.1 eV per atom above the lowest, with another gap and another ranking of the magnetic orders. In our tests against measurement, r²SCAN bound trivalent americium too weakly, by about 0.8 eV for each Am atom, and tetravalent by 0.4. So it can make americium divalent where it really isn't.", "The moments on americium are the spins alone, without the orbital moment. In trivalent americium, the usual kind, the orbital moment cancels the spin, so americium may really have no moment.", "Americium has no stable isotope, so this crystal is radioactive.", "r²SCAN can give a metal moments that are too large, or that the real one lacks, and can choose the wrong order."], "caution": "Some of these results are doubtful; see the notes after them.", "structure": {"origin_choice": 2, "cell": {"a": 4.725, "c": 10.575}, "sites": [["Na", "4a", 0, 0.75, 0.125], ["Am", "4b", 0, 0.25, 0.375], ["O", "8e", 0, 0.25, 0.1533]], "relaxed_in": "r²SCAN", "before_relaxation": {"source": "a guess, made by putting other elements into another crystal's structure, with its cell estimated from like compounds, by learned potentials and a fit to DFT's volumes", "space_group": "I4_1/amd", "origin_choice": 2, "cell": {"a": 4.746, "c": 10.529}, "sites": [["Na", "4a", 0, 0.75, 0.125], ["Am", "4b", 0, 0.25, 0.375], ["O", "8e", 0, 0.25, 0.1551]]}}, "values": {"formation_energy_eV_per_atom": -2.601, "energy_above_hull_meV_per_atom": 0, "cohesive_energy_eV_per_atom": 4.86, "band_gap_eV": 0.0, "states_at_fermi_level_per_eV_per_atom": 0.39, "unenhanced_sommerfeld_coefficient_mJ_per_K2_per_mol_of_atoms": 0.91, "density_g_per_cm3": 8.39, "volume_Å3_per_atom": 14.75, "magnetic_order": "ferromagnetic", "kind_of_order_is_decided_in_this_method": true, "net_moment_μB_per_formula_unit": 6.0, "formation_energy_with_spin_orbit_eV_per_atom": -2.641, "band_gap_with_spin_orbit_eV": 0.0, "states_at_fermi_level_with_spin_orbit_per_eV_per_atom": 0.58, "dimensions_of_bonding": 3, "is_polar": false, "nearest_neighbours_Å": {"Am–O": 2.34, "Na–O": 2.38}, "neighbours": {"Na": "6 O (4 at 2.38 and 2 at 2.94 Å) [NaO₆ octahedron, uneven bonds, angles 83 to 97°]", "Am": "6 O (2 at 2.34 and 4 at 2.38 Å) [AmO₆ octahedron, angles 83 to 97°]", "O": "3 Am (1 at 2.34 and 2 at 2.38 Å) and 3 Na (2 at 2.38 and 1 at 2.94 Å)"}, "shortest_distances_of_other_pairs_Å": {"Na–Am": 3.34, "Na–Na": 3.55, "Am–Am": 3.55}, "lowest_mixture_of_other_formulas": [{"formula": "Na5Am3O8", "space_group": "R-3m", "share_of_atoms": 0.571, "formation_energy_eV_per_atom": -2.424, "structure_is_by_analogy": true}, {"formula": "Am2O3", "space_group": "Ia-3", "share_of_atoms": 0.357, "formation_energy_eV_per_atom": -3.215}, {"formula": "Na", "share_of_atoms": 0.071}], "energy_above_that_mixture_meV_per_atom": -67}, "notes_on_the_results": {"notes": ["Through its 6 O, Na shares edges with 4 Na and 8 Am, and corners with 4 Na (Na–O–Na 166°) and 2 Am. Through its 6 O, Am shares edges with 8 Na and 4 Am, and corners with 2 Na and 4 Am (Am–O–Am 166°).", "Another structure of this formula, one built by analogy with a form of NaPuO₂, in space group C2/c, lies 5 meV per atom above the crystal, which counts as a tie, and has nearly the same volume.", "The relaxed crystal is itself among the listed phases, one built by analogy with a form of NaEuO₂.", "r²SCAN puts the filled 5f levels of americium too high and the empty ones too low, which can close a gap, and then makes its magnetic order unreliable. Such salts are usually insulators, so the real crystal may well have a gap.", "Spin–orbit coupling's change in the states at the Fermi level is so large that it may come from a sharp peak in the density of states, and is then unreliable."]}, "run_times": {"relaxation_and_ground_state": ["r²SCAN single point, 9 runs (spin-polarised): from 7 s (8 atoms, 75 k-points) to 33 s (8 atoms, 864 k-points) on 4 vCPUs, summing to 2.5 min.", "r²SCAN single point, 5 runs (spin-polarised): from 22 s (16 atoms, 108 k-points, light settings) to 2.5 min (32 atoms, 108 k-points, light settings) on 16 vCPUs, summing to 7.7 min.", "r²SCAN relaxation, 4 runs (spin-polarised): from 33 s (8 atoms, 400 k-points, 6 steps) to 13 min (32 atoms, 90 k-points, 14 steps) on 16 vCPUs (Intel Xeon), summing to 31 min.", "r²SCAN single point with band energies (8 atoms, 864 k-points, bands at 199 k-points, spin-polarised): 15 s on 16 vCPUs (AMD EPYC).", "r²SCAN single point with band energies, 5 runs (8 atoms, 864 k-points, spin-polarised): from 32 s (bands at 6 k-points) to 37 s (bands at 4 k-points) on 4 vCPUs (AMD EPYC), summing to 2.8 min.", "r²SCAN single point with density of states (8 atoms, 147 k-points, 1,176-point k-mesh for the density of states, spin-polarised): 16 s on 4 vCPUs (AMD EPYC).", "r²SCAN+SOC single point with density of states (8 atoms, 147 k-points, 1,176-point k-mesh for the density of states): 73 s on 16 vCPUs (Intel Xeon).", "Together these used 11 vCPU-hours."]}}